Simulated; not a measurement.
{"formula": "Ba2ScSbO6", "space_group": "Fm-3m", "property": "point defect", "of": {"defect": "W on Sb's site"}, "method": {"name": "HSE06 supercell at one k-point, with the atoms held where r²SCAN left them after a search in PBEsol, and corrected for its size", "program": "VASP 6.6.1, with our DFT code for the band gap and the permittivities, and pydefect 0.10.1 for the correction"}, "notes": ["Each charge's spin was chosen at a k-point that splits degenerate levels, and in PBEsol unless another came close there, so a higher one may be the true one. Only the nearest neighbours are listed, so longer bonds may be left out.", "Spin–orbit coupling is left out, though it is strong in the 5d shell of W, so any level or spin that involves that shell is less sure.", "The remaining notes are on the crystal's structure and ground state.", "The gap in r²SCAN is typically 20 to 30% too narrow, by our tests."], "caution": "Some of these results are doubtful; see the notes after them.", "values": {"host_band_gap_eV": 5.34, "stable_charges": [1, 0, -1, -2, -3], "transition_levels": [{"charges": "+1/0", "above_valence_band_eV": 3.62, "below_conduction_band_eV": 1.72}, {"charges": "0/-1", "above_valence_band_eV": 4.12, "below_conduction_band_eV": 1.22}, {"charges": "-1/-2", "above_valence_band_eV": 4.62, "below_conduction_band_eV": 0.73}, {"charges": "-2/-3", "above_valence_band_eV": 5.33, "below_conduction_band_eV": 0.02}]}, "structure": {"cell": {"a": 8.221}, "sites": [["Ba", "8c", 0.25, 0.25, 0.25], ["Sc", "4a", 0, 0, 0], ["Sb", "4b", 0.5, 0.5, 0.5], ["O", "24e", 0.257, 0, 0]], "relaxed_in": "r²SCAN", "starting_structure": "a calculated one from the Materials Cloud three-dimensional crystals database, as copied in the data set Massive Atomic Diversity"}, "ground_state": {"method": "r²SCAN", "program": "our DFT code", "energy_above_hull_meV_per_atom": 0, "magnetic_order": "none"}, "notes_on_the_results": {"notes": ["Charges from +1 to −3 were calculated, in a supercell of 60 atoms whose images lie 10.1 Å apart. There, at one mean-value k-point, away from Γ, VASP relaxed 20 defect structures with PBEsol, and then, with r²SCAN, the best at each charge that the defect held. A relaxation stops, often at its first step in the second functional, once it is predicted to gain under 4 meV more in the first or 8 meV in the second, and that gain is counted. One that runs out of steps may have up to 50 meV left. The size correction (after Kumagai and Oba) uses a static permittivity of 20.", "VASP then ran HSE06 on five of the defect's structures and on the perfect cell, with the atoms held. Those are the states that were stable in r²SCAN or might become so, with any other spin that lay lowest in PBEsol but that neither of the two could hold, and the hybrid hasn't tested any other charge. The valence-band top is the perfect cell's highest level, moved by r²SCAN's step from its k-point to the true top, and the gap of 5.3 eV is HSE06's by our DFT code. These values leave out spin–orbit coupling, which hardly changes the ground state's gap.", "As the Fermi level rises through the gap, the defect's charge goes from +1 to 0, then −1, then −2, then −3. (+1/0) lies 3.62 eV above the valence-band top and 1.72 eV below the conduction-band bottom. (0/−1) lies 4.12 eV above the valence-band top and 1.22 eV below the conduction-band bottom. (−1/−2) lies 4.62 eV above the valence-band top and 0.73 eV below the conduction-band bottom. (−2/−3) lies 5.33 eV above the valence-band top and 0.02 eV below the conduction-band bottom.", "At a charge of +1, it has 6 O at 1.94 Å, where Sb had 6 O at 2.00 Å. At a charge of 0, with one unpaired electron and 81% of the atoms' spin on one W, it has 6 O at 1.94 to 2.02 Å, where Sb had 6 O at 2.00 Å. At a charge of −1, with two unpaired electrons and 87% of the atoms' spin on one W, it has 6 O at 2.02 to 2.08 Å, where Sb had 6 O at 2.00 Å. At a charge of −2, with three unpaired electrons and 87% of the atoms' spin on one W, it has 6 O at 2.09 Å, where Sb had 6 O at 2.00 Å. At a charge of −3, with two unpaired electrons and 87% of the atoms' spin on one W, it has 6 O at 2.00 to 2.08 Å, where Sb had 6 O at 2.00 Å.", "Where this defect's charge is −3, an atom has left its site, or a carrier lies some way off, so the defect has no clear centre. The size correction's point charge is then put at whichever of several places, among the defect's parts, makes the correction largest. One point charge describes so extended a defect only roughly, so that energy and its levels are less sure.", "Where W has a partly filled d or f shell, its levels are less sure, since its structures and spins come from semilocal functionals, and a hybrid too can misplace such a shell. That near the conduction-band bottom, and at so high a charge, (−2/−3) may not lie in the gap at all, given the error of the correction for the cell's size.", "In the study in r²SCAN, the last electron at a charge of −2 and −3 is bound hardly more deeply, if at all, than one that traps itself in the perfect crystal, which gains 0.63 eV with its self-interaction avoided. So it may belong or pass to the host, and those charges may not be stable. HSE06 often makes so wide a gap too narrow, by a few tenths of an eV or, in the widest, by over 2 eV, so levels may lie further from one edge or both than is given, and one just inside the true gap may be missed."], "on_the_method": {"known_error": "Twenty donors' levels were 0.13 eV from measured ones on average, but the eight deeper than 0.1 eV were 0.3 off and the worst 1.2."}}, "run_times": {"this_property": ["Our DFT code, HSE06 single point (10 atoms, 4×4×4 k-mesh): 12 s on 16 vCPUs (Intel Xeon).", "Our DFT code, r²SCAN single point with band energies (10 atoms, 5×5×5 k-mesh, bands at 4 k-points): 8 s on 4 vCPUs (Intel Xeon).", "Our DFT code, r²SCAN DFPT Γ-point phonons, permittivity and Born charges with their ground state (10 atoms, 4×4×4 k-mesh, further k-points of its own for the field's response): 37 s on 4 vCPUs (AMD EPYC).", "pydefect, finite-size charge corrections, 27 runs: 1 to 5 s each on 4 vCPUs, summing to 71 s.", "Its runs, timed or not, include those on the perfect crystal, and the semilocal search for the defect's structures."]}}